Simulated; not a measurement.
{"formula": "PrZnGa", "space_group": "P6_3/mmc", "property": "shifts of the vibrations at Γ with pressure", "method": {"name": "harmonic modes at Γ, from force constants by perturbation theory in r²SCAN, in cells with 2% less and more volume, with the shape and atoms relaxed", "program": "Our DFT code, with our own scripts for the modes and their slopes", "known_error": "In our only test on a metal, Sb, the slope was nearly twice the measured one, while in 14 insulators without moments, half of 62 measured slopes, all under 10 cm⁻¹ per GPa, were met within 0.4."}, "notes": ["A Grüneisen parameter is −d ln ν/d ln V, and a slope is that times the frequency over the bulk modulus, both at zero pressure and 0 K.", "A line whose frequency is imaginary or zero is given no shift.", "In our tests, two codes' Grüneisen parameters differed by up to 0.15 for lines above 170 cm⁻¹, and mostly by up to 0.4 for those from 90 to 150, and none under 90 was compared. For a line near 90 cm⁻¹ that pressure softens fast, they were −5.9 and −4.4.", "A negative frequency is an imaginary one.", "The k-points can move a metal's low modes far: in our tests a denser mesh raised one by half in one metal, and made a large imaginary one real in another.", "Our tests of these vibrations against measurement had no crystal with a partly filled 4f shell in the core.", "The remaining notes are on the crystal's structure and ground state.", "A real form can lie above another if it is made at high pressure or temperature. DFT can also misrank two forms, as r²SCAN puts rutile above anatase, and hcp Co above bcc.", "Pr is calculated as trivalent, with its 4f electrons held in the core, so their moment and levels are left out. Its PAW file is pslibrary's, regenerated with an added f projector that was set by agreement with VASP."], "caution": "Some of these results are doubtful; see the notes after them.", "structure": {"cell": {"a": 4.451, "c": 7.843}, "sites": [["Pr", "2a", 0, 0, 0], ["Zn", "2c", "1/3", "2/3", 0.25], ["Ga", "2d", "1/3", "2/3", 0.75]], "relaxed_in": "r²SCAN", "starting_structure": "a calculated one from the Materials Project"}, "values": {"highest_mode_slope_cm-1_per_GPa": null, "highest_mode_gruneisen_parameter": null, "least_gruneisen_parameter_of_modes_from_50_cm-1": null, "modes": [{"frequency_cm-1": -99, "symmetry": "A2u", "allowed_in": "infrared", "gruneisen_parameter": null, "slope_cm-1_per_GPa": null, "kinetic_energy_and_motion": "Ga 53%, Zn 47%"}, {"frequency_cm-1": 79, "symmetry": "B1g", "allowed_in": "neither Raman nor infrared", "gruneisen_parameter": null, "slope_cm-1_per_GPa": null, "kinetic_energy_and_motion": "Zn 81%, Ga 19%"}, {"frequency_cm-1": 95, "symmetry": "E2u", "allowed_in": "neither Raman nor infrared", "gruneisen_parameter": null, "slope_cm-1_per_GPa": null, "kinetic_energy_and_motion": "Pr 100%"}, {"frequency_cm-1": 97, "symmetry": "E2g", "allowed_in": "Raman", "gruneisen_parameter": null, "slope_cm-1_per_GPa": null, "kinetic_energy_and_motion": "Zn 52%, Ga 48%"}, {"frequency_cm-1": 109, "symmetry": "B1g", "allowed_in": "neither Raman nor infrared", "gruneisen_parameter": null, "slope_cm-1_per_GPa": null, "kinetic_energy_and_motion": "Ga 81%, Zn 19%"}, {"frequency_cm-1": 109, "symmetry": "A2u", "allowed_in": "infrared", "gruneisen_parameter": null, "slope_cm-1_per_GPa": null, "kinetic_energy_and_motion": "Pr 49%, Zn 29%, Ga 22%"}, {"frequency_cm-1": 130, "symmetry": "E1u", "allowed_in": "infrared", "gruneisen_parameter": null, "slope_cm-1_per_GPa": null, "kinetic_energy_and_motion": "Pr 49%, Zn 27%, Ga 24%"}, {"frequency_cm-1": 135, "symmetry": "B2u", "allowed_in": "neither Raman nor infrared", "gruneisen_parameter": null, "slope_cm-1_per_GPa": null, "kinetic_energy_and_motion": "Pr 100%"}, {"frequency_cm-1": 194, "symmetry": "E1u", "allowed_in": "infrared", "gruneisen_parameter": null, "slope_cm-1_per_GPa": null, "kinetic_energy_and_motion": "Ga 50%, Zn 50%"}, {"frequency_cm-1": 199, "symmetry": "E2g", "allowed_in": "Raman", "gruneisen_parameter": null, "slope_cm-1_per_GPa": null, "kinetic_energy_and_motion": "Ga 52%, Zn 48%"}], "bulk_modulus_GPa": 69, "percent_change_of_axes_for_1_percent_of_volume": {"a": 0.23, "c": 0.55}}, "ground_state": {"method": "r²SCAN", "program": "our DFT code", "energy_above_hull_meV_per_atom": 17, "magnetic_order_without_4f_moments": "none"}, "notes_on_the_results": {"notes": ["If it's really a metal, free electrons largely hide the infrared lines.", "An imaginary frequency means that in r²SCAN the crystal would distort along that vibration. Moving the atoms along the vibration at 99i cm⁻¹ would lower the space group to P6_3mc.", "No shift counts as a value, since the structure is unstable as calculated.", "Its harmonic spectrum, by frozen waves, has a mode of 97i cm⁻¹ at Γ, so the crystal may distort at 0 K, and all of this is for the undistorted structure.", "The remaining notes are on the crystal's structure and ground state.", "The crystal lies 17 meV per atom above another structure of this formula, one built by analogy with a form of ErZnGa, in space group P6_3mc."]}, "run_times": {"this_property": ["Our DFT code, r²SCAN relaxation in a fixed cell, 5 runs (6 atoms, 847 k-points, 1 step): 6 to 11 s each on 16 vCPUs (Intel Xeon), summing to 37 s.", "Our DFT code, r²SCAN DFPT Γ-point phonons with their ground state, 3 runs (6 atoms, 847 k-points): 4.0 to 4.4 min each on 16 vCPUs (Intel Xeon), summing to 12 min.", "Together these used 3.4 vCPU-hours."]}}